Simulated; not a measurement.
{"title": "The resistivity that dilute Cd adds to Rh", "method": "Plane-wave PAW DFT in our DFT code, at 570 eV with a Fermi–Dirac smearing of 0.1 eV. In a small cell of 64 sites, r²SCAN relaxed each defect from one or more shaken starts with no symmetry, and the lowest end was searched for lower electronic and magnetic states in each functional but LAK, which is run without spin, and only where r²SCAN finds no moment. A moment that gains under 0.01 eV is dropped. That form, and up to two within 0.2 eV of it, were then relaxed with their symmetry held in a large cell of 216 sites at the crystal's own lattice, which chose between them. The resistivity is that of a lone defect in the infinite metal, to all orders in the large cell's self-consistent potential (on 4×4×4 k-points), and is averaged over its equivalent sites and orientations. One at.% is one defect for each 100 of the crystal's atoms. PBEsol, RPBE and LAK take the same structure, scaled to their own volume of the crystal. It's the cold, dilute limit, with no phonons, clusters or Kondo effect, and with no spin–orbit coupling unless that is named.", "our tests": "In our r²SCAN tests on about ten symmetric defects in six good metals, a denser mesh or a smearing of 0.04 eV changed the resistivity by at most 2%, and a cell of half the size by at most 4% (or 5% for one very weak scatterer). On 28 impurities' places, about twice as many fresh starts of the same kinds found nothing lower by more than about 0.01 eV, but other kinds of start often did. The functionals' spread is no bound on the error. Where H, B, C, N, O, F, P, S, Cl or Ar stands for a host atom, it was also searched from farther off that site. That found a lower form or pair at about one site in five, as their records say. Other guests had that search only in a few roomy hosts. About 600 of the searched sites also had a wider search in VASP, which led to a still lower form or pair at about 4% of them, so some of the rest probably have one too.", "lab check": "This method passed its lab check on elemental metals. The main method differed from the measured residual resistivities of 67 solutes and vacancies, in 12 elemental metals, by 30% on average, where our limit for passing is 35%. The 6 vacancies were off by a factor of 1.6 on average (5 too high), and the 12 solutes in cobalt by a factor of 1.6 on average (11 too low). The worst was a magnetic solute, too low by a factor of 4.9 in r²SCAN, but within a quarter in three other functionals. The main method differed from 6 less certain values, among them Ru's only two, by a factor of 2.3 on average. We found no measurement for Rh, Ir or a compound.", "host": {"formula": "Rh", "structure": "fcc", "space group": "Fm-3m (225)", "a, b and c in r²SCAN, Å": [3.802, 3.802, 3.802]}, "defects": [{"defect": "Cd on the Rh site", "the added resistivity in the dilute limit, in µΩ·cm per at.%, as a mean over directions": {"r²SCAN": 2.96, "PBEsol": 2.99, "RPBE": 3.01, "LAK": 2.96}, "the methods' range, as % of their mean": 2, "that resistivity from the small cell, in r²SCAN": {"relaxed": 2.97, "with the host's atoms left on their sites": 2.9}, "the relaxed defect, in r²SCAN": {"nearest atoms' distances from it, Å (and those of their sites in the perfect crystal)": ["12 Rh at 2.74 (2.69)"], "largest move of a host atom, Å": 0.05, "swelling of the crystal at a fixed number of sites, Å³, from the stress": 5.0, "Bader charge, e": 0.46}, "search": {"starts": 1}}], "series": ["The resistivity of Cd in place of an atom in conductors for wiring", "The resistivity of foreign atoms on the Rh site of Rh"], "structures, in r²SCAN": {"crystal": {"primitive vectors, Å": [[0.0, 1.9011, 1.9011], [1.9011, 0.0, 1.9011], [1.9011, 1.9011, 0.0]], "atoms, Å": ["Rh 0 0 0"], "supercell, in primitive vectors": [[6, 0, 0], [0, 6, 0], [0, 0, 6]]}, "Cd on the Rh site": {"place in the crystal, Å": [0.0, 0.0, 0.0], "nearest atoms, from there": ["Cd 0 0 0", "Rh 1.938 1.938 0", "Rh -1.938 -1.938 0", "Rh 1.938 0 1.938", "Rh 0 -1.938 1.938", "Rh -1.938 0 -1.938", "Rh 0 1.938 -1.938", "Rh 0 1.938 1.938", "Rh -1.938 0 1.938", "Rh -1.938 1.938 0", "Rh 0 -1.938 -1.938", "Rh 1.938 0 -1.938", "Rh 1.938 -1.938 0", "Rh 0 0 3.791", "Rh 0 3.791 0", "Rh -3.791 0 0", "Rh 3.791 0 0", "Rh 0 -3.791 0", "Rh 0 0 -3.791"]}}, "run_times": ["r²SCAN relaxation of the perfect crystal in our DFT code (1 atoms): 4 s on 8 vCPUs (AMD EPYC).", "r²SCAN relaxations from several starts, without symmetry, in our DFT code (64 atoms): 1,676 s on 16 vCPUs (Intel Xeon Platinum 8375C).", "r²SCAN search for lower electronic states in our DFT code (64 atoms): 679 s on 16 vCPUs (Intel Xeon).", "PBEsol stresses of the perfect crystal, for its volume, in our DFT code (1 atoms): 6 s on 8 vCPUs (AMD EPYC).", "PBEsol search for lower electronic states in our DFT code (64 atoms): 237 s on 16 vCPUs (AMD EPYC 9755).", "RPBE stresses of the perfect crystal, for its volume, in our DFT code (1 atoms): 6 s on 8 vCPUs (AMD EPYC).", "RPBE search for lower electronic states in our DFT code (64 atoms): 103 s on 16 vCPUs (AMD EPYC 9R45).", "r²SCAN relaxation in our DFT code (216 atoms): 152 s on 16 vCPUs (Intel Xeon 6975P-C).", "r²SCAN residual resistivity in our DFT code, 3 runs (64 to 216 atoms): 37 to 695 s each on 16 vCPUs (AMD EPYC, Intel Xeon 6975P-C).", "PBEsol residual resistivity in our DFT code (216 atoms): 1,050 s on 16 vCPUs (Intel Xeon Platinum 8259CL).", "RPBE residual resistivity in our DFT code (216 atoms): 1,565 s on 16 vCPUs (Intel Xeon).", "LAK stresses of the perfect crystal, for its volume, in our DFT code (1 atoms): 7 s on 8 vCPUs (AMD EPYC).", "LAK residual resistivity in our DFT code (216 atoms): 812 s on 16 vCPUs (AMD EPYC 9755).", "r²SCAN single point on the perfect supercell in our DFT code, 2 runs (64 to 216 atoms): 8 to 53 s each on 16 vCPUs (AMD EPYC).", "PBEsol single point on the perfect supercell in our DFT code (216 atoms): 42 s on 16 vCPUs (AMD EPYC).", "RPBE single point on the perfect supercell in our DFT code (216 atoms): 40 s on 16 vCPUs (AMD EPYC).", "r²SCAN stresses of the perfect crystal, for its volume, in our DFT code (1 atoms): 9 s on 8 vCPUs (AMD EPYC)."]}